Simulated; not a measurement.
{"formula": "Y10RuCd3", "space_group": "P6_3/mmc", "property": "magnetic ground state among collinear orders", "method": {"name": "r²SCAN", "program": "dft", "known_error": "On metals with no moment on V to Ni or in an f shell in our tests, it told rightly whether a magnet has a net moment or is an antiferromagnet in 4 of 7, gave moments to 7 of 18 that have no magnetic order, and made weak magnets' moments several times too large. Its competing phases and elements may have used any of our builds. Put on one zero, their energies agreed within 0.13 meV per atom in nine of ten, but about one magnetic run in fifty ended in another state."}, "notes": ["The moments are spins alone, and a site's is that within a sphere whose radius is about 0.4 of its atom's shortest bond.", "A label such as Y1 counts that element's sites, in the structure's order."], "caution": "Some of these results are doubtful; see the notes after them.", "values": {"magnetic_order": "ferromagnetic", "kind_of_order_is_decided_in_this_method": false, "net_moment_μB_per_formula_unit": 1.59, "magnetisation_T": 0.047, "site_moments_μB": {"Y1": 0.1, "Y2": 0.04, "Y3": 0.06, "Ru": -0.09}, "spin_polarisation_at_fermi_level_percent": -17, "list_of_orders": [{"order": "parallel spins", "energy_meV_per_magnetic_atom": 0}, {"order": "no moments", "energy_meV_per_magnetic_atom": 2.5}]}, "structure": {"cell": {"a": 9.682, "c": 9.782}, "sites": [["Y", "2a", 0, 0, 0], ["Y", "6h", 0.5417, 0.0834, 0.25], ["Y", "12k", 0.21, 0.42, 0.0619], ["Ru", "2c", "1/3", "2/3", 0.25], ["Cd", "6h", 0.8853, 0.7706, 0.25]], "relaxed_in": "r²SCAN", "starting_structure": "a calculated one from the Materials Project"}, "ground_state": {"method": "r²SCAN", "program": "dft", "energy_above_hull_meV_per_atom": 0}, "notes_on_the_results": {"notes": ["By their coarse meshes of k-points, the list's energies can be several meV off.", "The polarisation is averaged over about 0.1 eV, and is negative since it favours the minority spin.", "The magnetic order is undecided, since the lowest states are too close to rank with confidence. One of them has no moments, and the values are for another. DFT often gives a metal weak moments that the real one lacks, so this one's may not be real.", "No state is clearly lower than this one, of those found from six collinear starts. The list's distances and energies, per magnetic atom, are from rougher runs with fewer k-points, on the structure relaxed from parallel spins. With the two compared states relaxed and with the full k-points, the best other state lies 1.4 meV per magnetic atom higher. One rougher run, whose opposed spins are slight within the atomic spheres, ended 0.8 meV per magnetic atom above parallel spins, and isn't counted among the other states. The atoms that count as magnetic here are 7/10 of the Y and all of the Ru."]}}